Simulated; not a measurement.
{"formula": "LaPdCuAs2", "space_group": "I-4m2", "property": "optical response and colour of a metal", "method": {"name": "r²SCAN", "program": "dft", "known_error": "In our tests on 21 metals, its reflectance near 633 nm missed the measured one by 4 percentage points in the median, but by 19 to 28 in copper, TiN and AuAl₂, and in an earlier test by 38 in VN."}, "notes": ["The spectrum is that of independent particles, without local fields or spin–orbit coupling. The free electrons' damping isn't calculated, but taken as 0.1 eV. The transitions between bands are smeared by 0.1 eV, and their lifetimes, which would smooth peaks and dips, are left out.", "A reflectance is a flat surface's at normal incidence, and the colour is that of its mirror reflection in daylight. They and ε are means over polarisations. The film is free-standing and has that mean ε, and the sunlight is AM1.5G. The sphere is far smaller than the wavelength, and a value for a range is a mean over photon energy.", "r²SCAN puts the filled d bands of Cu too high, so any transitions from them begin too low, in a true metal by some tenths of an eV. r²SCAN misplaces the f levels of La, so the transitions from or to them are unreliable.", "The lowest plasmon is taken as the first energy at which ε₁ rises through zero with an ε₂ under 2, or under 5 if that zero is sharp. The strongest peak of energy loss can lie far higher. Over 8 eV ε₁ often grazes zero, so the plasmon can be many eV wide, and another zero could have counted. Its energy hasn't been tested against measurement."], "structure": {"cell": {"a": 4.165, "c": 11.073}, "sites": [["La", "2a", 0, 0, 0], ["Pd", "2c", 0, 0.5, 0.25], ["Cu", "2d", 0, 0.5, 0.75], ["As", "4e", 0, 0, 0.376]], "relaxed_in": "r²SCAN", "starting_structure": "a calculated one from the Alexandria database"}, "values": {"unscreened_plasma_energy_of_free_electrons_eV": 3.97, "least_unscreened_plasma_energy_over_polarisations_eV": 3.73, "polarisation_of_plasmon_and_onset": "along c", "lowest_plasmon_eV": 14.24, "interband_onset_eV": null, "reflectance_percent": {"450 nm": 43, "550 nm": 50, "633 nm": 51, "650 nm": 51}, "permittivity_at_633_nm": {"ε1": 1.4, "ε2": 14}, "interband_ε2": {"0.5 eV": 50, "0.75 eV": 39, "1 eV": 35, "1.25 eV": 21, "1.5 eV": 13, "2 eV": 14, "3 eV": 12, "5 eV": 9.0}, "colour_CIELAB": {"L*": 76, "a*": -1, "b*": 7, "C*": 7}, "sunlight_absorbed_by_an_opaque_piece_percent": 46, "daylight_through_a_10_nm_film_percent": 32, "width_of_hyperbolic_range_eV": 0.0, "absorption_of_a_small_sphere_in_water_um2_per_um3": {"400 to 700 nm": 18, "700 to 1350 nm": 6.7}, "mean_interband_ε2_from_800_to_2500_nm": 30}, "ground_state": {"method": "r²SCAN", "program": "dft", "energy_above_hull_meV_per_atom": 58, "magnetic_order": "none"}, "notes_on_the_results": {"notes": ["The free electrons' plasma energy is 3.97 eV (3.7 across c and 4.4 along c). The plasmon is given for light polarised along c, where the crystal conducts best. That polarisation's ε₁ first rises through zero at 3.69 eV, but with an ε₂ of 7.6 that is too damped to count as a plasmon. The lowest zero that is sharp, or has little loss, is the plasmon at 14.24 eV.", "Up to 8 eV, the mean ε₂ of the transitions between bands has a local peak of 8.7 at 6.2 eV. For light polarised along c, the ε₂ of the transitions between bands is already over 1 at 0.3 eV, the lowest energy that is looked at, so no onset is given. A clear window, in which it stays under 1 just above the plasmon, is looked for only where the plasmon lies under 5 eV.", "At 633 nm, by axis, ε is 7.1 + 15i across c and −9.8 + 13i along c. Depending on the polarisation, it reflects 44% across c and 65% along c, a contrast of 22 points by the unrounded values.", "The absorption of a small sphere of it in water has no strong, clear peak between 0.5 and 5 eV, but rises to 46 μm² per μm³ by 5 eV. The sphere's plasmon needs ε₁ near −3.5 and a small ε₂.", "From 1.38 eV to 3.14 eV, ε₁ is negative for one polarisation and positive for another, and that is the widest of several such stretches. But to count as hyperbolic it has to be larger in size than ε₂ in both, and no such range is 0.05 eV wide. Within that stretch it comes nearest at 1.64 eV, where ε is 6.9 + 12i across c and −15 + 18i along c."]}, "run_times": {"this_property": ["r²SCAN single point with independent-particle optics (5 atoms, 800 k-points, 400-point k-mesh for the optics, 86 bands, k·p interpolation between the k-points): 69 s on 4 vCPUs (AMD EPYC)."]}}